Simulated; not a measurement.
{"series": "The residual resistivity of HfN (rock salt) with F on sites of N", "what_changes": "their number", "about": "These values are gathered from the members' own records, and the series may have further members that aren't given here. A pair of members is compared in the methods that have both. The methods disagree on it if two put it in opposite orders, each by more than any stated margin, and it's otherwise too close to tell if one is within that margin. Signs are counted likewise. A percentage is null where the mean size is within the margin. Agreement between methods doesn't show that they're right.", "quantities": [{"quantity": "the residual resistivity, in µΩ·cm", "methods_and_checks": ["The Kubo–Greenwood formula on plane-wave DFT in VASP, with our own extrapolation from an added scattering rate η to none, in three random supercells of about 200 sites, with their atoms at rest after relaxations by a learned potential and then PBEsol. The cells' scatter leaves a value unsure by several per cent or more, in all the methods alike, so close members' order is unsure. We didn't calculate whether a crystal would hold so much disorder. We compared about 680 of our results with about 3 defects for each 100 sites, in PBEsol, with the dilute limit by another method and program, which they needn't match exactly. In hosts with ample carriers, about 530 defects with no spin gave a median of 0.99 times that limit, with four fifths between 0.78 and 1.22 times, and all between 0.3 and 2.5. Another 70 weak scatterers, whose limit is under 5 µΩ·cm, gave 0.8 to 2.3 times, and 34 that were run with spin 0.2 to 1.9. In semimetals and other hosts with few carriers, 46 gave 0.1 to 3.3 times. That leaves out the cases that we call unresolved and ten whose guests lay in another place, and no larger amount was compared. The functionals share these errors, so their spread is no bound on them. This method narrowly passed its lab check on crystals. r²SCAN (or PBEsol, for three with moments) was off by a factor of 1.32 on average, where our limit for passing is 1.35, against the measured residual resistivities of 21 crystals with 2 to 26% of vacancies or solutes. It gave 0.6 to 1.3 times the measured value, but 3.5 times for one nitride whose perfect crystal is unstable. It put in the right order all ten pairs that differ only in amount, and whose measured values differ by over 20%. None had interstitials or exchanged atoms, and none was of NiAl, TiN, Ru, Mo, Rh or Ir."], "members": [{"member": "2.9 for each 100 of all its sites, which is 6% of its N sites", "r²SCAN": 29.1, "PBEsol": 28.7, "LDA": 28.2}, {"member": "12.0 for each 100 of all its sites, which is 24% of its N sites", "note": "In the relaxation up to 12% of a cell's atoms on sites moved by over 0.6 Å, so the lattice has partly rebuilt itself, and the name says only how it began. A cell changed its shape by 4%, which a film's surroundings might not allow.", "r²SCAN": 165.0, "PBEsol": 157.0, "LDA": 157.0}], "agreement": {"margin": 2.0, "all methods": {"on_each_member's_sign": {"agree": 2, "disagree": 0}, "on_each_pair's_order": {"agree": 1, "disagree": 0}}, "PBEsol against r²SCAN": {"on_each_member's_sign": {"agree": 2, "disagree": 0}, "on_each_pair's_order": {"agree": 1, "disagree": 0}, "mean_difference": -4.2, "mean_absolute_difference_as_percent_of_the_mean_size": 4.3, "mean_absolute_difference_in_changes_between_members_as_percent_of_their_mean_size": 5.6}, "LDA against r²SCAN": {"on_each_member's_sign": {"agree": 2, "disagree": 0}, "on_each_pair's_order": {"agree": 1, "disagree": 0}, "mean_difference": -4.45, "mean_absolute_difference_as_percent_of_the_mean_size": 4.6, "mean_absolute_difference_in_changes_between_members_as_percent_of_their_mean_size": 5.2}}}]}